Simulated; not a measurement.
{"formula": "Ba4AgTa3O12", "space_group": "Im-3m", "property": "elastic stiffness", "method": {"name": "r²SCAN, from the stresses under strains of about 1% with the atoms relaxed, at 0 K", "program": "dft", "known_error": "In our tests of r²SCAN on semiconductors and insulators without moments, the bulk modulus was typically 6% from the measured one (167 crystals), and the shear modulus 4%, mostly too high (57)."}, "notes": ["The constants are the independent ones, in Voigt's notation.", "The first three moduli are a polycrystal's, as Hill's means of Reuss's and Voigt's bounds, and they give the sound speeds and the Debye temperature. The hydrostatic bulk modulus is a single crystal's, in the limit of zero pressure. The minimum conductivity is Cahill's estimate of what vibrations alone would carry in the same solid fully disordered, at high temperature, and isn't the crystal's.", "An elastically stable crystal can still have unstable vibrations.", "The values leave out spin–orbit coupling.", "The remaining notes are on the crystal's structure and ground state.", "r²SCAN puts Cu's and Ag's filled d levels too high, so such a compound's gap is typically 0.8 to 1.5 eV too narrow, and can close.", "With spin–orbit coupling a gap in r²SCAN is usually too narrow, so it needn't be nearer the real one than the gap without."], "structure": {"cell": {"a": 8.354}, "sites": [["Ag", "2a", 0, 0, 0], ["Ba", "8c", 0.25, 0.25, 0.25], ["Ta", "6b", 0, 0.5, 0.5], ["O", "12d", 0.25, 0, 0.5], ["O", "12e", 0.275, 0, 0]], "relaxed_in": "r²SCAN", "starting_structure": "a calculated one from the Alexandria database"}, "values": {"bulk_modulus_GPa": 144, "shear_modulus_GPa": 65.7, "young_modulus_GPa": 171, "poisson_ratio": 0.3, "elastically_stable": true, "elastic_constants_GPa": {"C11": 252, "C12": 90.8, "C44": 57.3}, "density_g_per_cm3": 7.93, "hydrostatic_bulk_modulus_GPa": 144, "bulk_modulus_bounds_GPa": [144, 144], "shear_modulus_bounds_GPa": [64.8, 66.5], "universal_anisotropy_index": 0.14, "bulk_over_shear_modulus": 2.2, "young_moduli_along_x_y_z_GPa": [203, 203, 203], "linear_compressibilities_along_x_y_z_per_TPa": [2.31, 2.31, 2.31], "longitudinal_sound_speed_km_per_s": 5.41, "transverse_sound_speed_km_per_s": 2.88, "mean_sound_speed_km_per_s": 3.22, "debye_temperature_K": 392, "minimum_lattice_thermal_conductivity_W_per_m_K": 1.0}, "ground_state": {"method": "r²SCAN", "program": "dft", "energy_above_hull_meV_per_atom": 82, "magnetic_order": "none"}, "run_times": {"this_property": ["r²SCAN relaxation in a fixed cell for the elastic constants, 2 runs (20 atoms, 4×4×4 k-mesh, 4 steps): 12 to 20 s each on 16 vCPUs.", "r²SCAN relaxation in a fixed cell for the elastic constants (20 atoms, 4×4×4 k-mesh, 1 step): 19 s on 4 vCPUs (Intel Xeon).", "Together these used 9.8 vCPU-minutes."]}}